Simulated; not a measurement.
{"formula": "Cs2CuH4F10", "space_group": "P2_1/c", "property": "relaxed structure and formation energy", "method": {"name": "r²SCAN", "program": "dft", "known_error": "On oxides and halides in our tests, it missed measured formation enthalpies by 0.07 eV per atom and volumes by 1% on average. Its competing phases and elements may have used any of our builds. Put on one zero, their energies agreed within 0.13 meV per atom in nine of ten, but about one magnetic run in fifty ended in another state."}, "notes": ["A learned potential took the relaxation's first steps, and DFT finished it. No distortion of lower symmetry was looked for, except any that an order of spins or orbitals brings, so the crystal may be unstable against one.", "The hull is built from a list of measured and predicted phases of these elements, in the same method. Most of those were relaxed by a learned potential and then loosely by DFT, which in a few left the potential's cell as it was.", "In our tests the cohesive energies of 22 transition metals missed by 0.4 eV per atom on average, and a compound carries its elements' errors in proportion.", "The formation energy leaves out zero-point energy, which matters with so much hydrogen.", "A label such as H1 counts that element's sites, in the structure's order.", "The formation energy is relative to bcc Cs, fcc Cu, H₂ molecules and F₂ molecules.", "Our list of phases has no other structure of this formula, so none was compared.", "r²SCAN can choose the wrong magnetic order, or give one to a crystal that really has none."], "caution": "Some of these results are doubtful; see the notes after them.", "values": {"formation_energy_eV_per_atom": -1.97, "energy_above_hull_meV_per_atom": 0, "cohesive_energy_eV_per_atom": 3.35, "band_gap_eV": 0.55, "gap_is_direct": false, "least_direct_gap_eV": 0.57, "density_g_per_cm3": 3.53, "volume_Å3_per_atom": 14.47, "magnetic_order": "ferromagnetic", "kind_of_order_is_decided_in_this_method": false, "net_moment_μB_per_formula_unit": 1.0, "dimensions_of_bonding": 3, "is_polar": false, "nearest_neighbours_Å": {"H–F": 0.96, "Cu–F": 1.75, "Cs–F": 3.05}, "neighbours": {"Cs": "12 F at 3.05 to 3.35 Å [1 more F at 3.69 Å]", "Cu": "6 F (2 at 1.75, 2 at 1.82 and 2 at 1.90 Å) [CuF₆ octahedron]", "H1": "1 F at 0.96 Å, facing 1 F at 1.50 Å (F–H···F 177°)", "H2": "1 F at 0.97 Å, facing 1 F at 1.46 Å (F–H···F 176°)", "F1": "1 H at 1.50 Å (bonded to another atom), 1 Cu at 1.82 Å and 1 Cs at 3.05 Å", "F2": "1 H at 1.46 Å (bonded to another atom), 1 Cu at 1.90 Å and 2 Cs at 3.16 and 3.35 Å", "F3": "1 Cu at 1.75 Å and 3 Cs (1 at 3.10, 1 at 3.15 and 1 at 3.20 Å)", "F4 and F5": "1 H at 0.96 to 0.97 Å and 3 Cs at 3.07 to 3.31 Å"}, "shortest_distances_of_other_pairs_Å": {"Cs–Cu": 3.87}, "lowest_mixture_of_other_formulas": [{"formula": "CsH3F4", "space_group": "R-3c", "share_of_atoms": 0.627, "formation_energy_eV_per_atom": -2.081, "structure_is_by_analogy": true}, {"formula": "CsCuF5", "space_group": "P-1", "share_of_atoms": 0.275, "formation_energy_eV_per_atom": -1.909, "structure_is_from": "our own calculations"}, {"formula": "CuF3", "space_group": "R-3c", "share_of_atoms": 0.078, "formation_energy_eV_per_atom": -1.662, "structure_is_from": "our own calculations"}, {"formula": "F2", "space_group": "C2/c", "share_of_atoms": 0.02, "formation_energy_eV_per_atom": -0.048, "structure_is_from": "the Materials Project"}], "energy_above_that_mixture_meV_per_atom": -8}, "structure": {"cell": {"a": 7.68, "b": 6.835, "c": 10.399, "beta": 115.71}, "sites": [["Cs", "4e", 0.3577, 0.2231, 0.835], ["Cu", "2a", 0, 0, 0], ["H", "4e", 0.1775, 0.6099, 0.0052], ["H", "4e", 0.2274, 0.6996, 0.7643], ["F", "4e", 0.0114, 0.7492, 0.4428], ["F", "4e", 0.0475, 0.592, 0.6847], ["F", "4e", 0.2501, 0.0229, 0.0579], ["F", "4e", 0.2811, 0.5165, 0.0409], ["F", "4e", 0.3511, 0.7378, 0.3195]], "relaxed_in": "r²SCAN", "before_relaxation": {"source": "a guess, made by putting other elements into another crystal's structure, and relaxing or resizing it with learned potentials", "space_group": "P2_1/c", "cell": {"a": 7.631, "b": 7.065, "c": 10.44, "beta": 116.77}, "sites": [["Cs", "4e", 0.3563, 0.2207, 0.8346], ["Cu", "2a", 0, 0, 0], ["H", "4e", 0.1816, 0.6158, 0.004], ["H", "4e", 0.2351, 0.6967, 0.7619], ["F", "4e", 0.0233, 0.7452, 0.4434], ["F", "4e", 0.0524, 0.5884, 0.6829], ["F", "4e", 0.2525, 0.0329, 0.06], ["F", "4e", 0.2824, 0.5195, 0.0374], ["F", "4e", 0.359, 0.7385, 0.3151]]}}, "notes_on_the_results": {"notes": ["The lowest orders that were compared lie within 1 meV per magnetic atom of each other, so in this method the crystal would order only below about 10 K, if at all, unless other pairs of spins couple more strongly.", "The relaxed crystal is itself among the listed phases, one built by analogy with a form of Cs₂CrH₄F₁₀.", "The magnetic order is undecided, since the lowest states are too close to rank with confidence.", "The gap depends on the order: in r²SCAN and on the same k-points, another state, with opposed spins and no net moment, has a gap that is 0.12 eV wider.", "The band gap is indirect, from Γ to the zone-boundary point k = (0.5, 0, 0). Both edges of the gap belong to the majority spin. The least direct gap within one spin lies at the zone-boundary point k = (0.5, 0, 0). Here k is in the reciprocal axes of the conventional cell.", "Without a U, the gap in r²SCAN of a compound with moments on an open d shell can be several times too narrow."]}, "run_times": {"relaxation_and_ground_state": ["The learned potential PET-MAD, first guess at the structure, which DFT may not use (34 atoms): 14 s on 4 vCPUs (Intel Xeon).", "r²SCAN single point, 17 runs: from 7 s (34 atoms, 36 k-points, light settings) to 54 s (34 atoms, 80 k-points, spin-polarised) on 16 vCPUs, summing to 7.4 min.", "r²SCAN relaxation (34 atoms, 36 k-points, spin-polarised, 9 steps): 33 s on 16 vCPUs (Intel Xeon).", "r²SCAN single point with band energies, 2 runs (34 atoms, 80 k-points, spin-polarised): 48 s (bands at 35 k-points) and 87 s (bands at 114 k-points) on 16 vCPUs (Intel Xeon).", "Together these used 2.7 vCPU-hours."]}}